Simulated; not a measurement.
{"formula": "CsHg2Cl4", "space_group": "P-1", "property": "electric field gradients and quadrupole couplings", "method": {"name": "r²SCAN+rVV10", "program": "dft", "known_error": "These runs use's own PAW data, which differ from the ground state's."}, "notes": ["The gradients are for atoms at rest. Vzz is the tensor's principal value of largest size. A coupling is the size of eQVzz/h, for the isotope's tabulated quadrupole moment Q (Stone, IAEA, INDC(NDS)-0833, 2021). A site's number counts its element's sites in the structure's order.", "Spin–orbit coupling is left out, which can move the gradients at and beside Hg. In our tests it moved some heavy elements' by next to nothing, and Bi's in Bi₂Se₃ by over half.", "The remaining notes are on the crystal's structure and ground state.", "The gap of a halide in r²SCAN+rVV10 is typically 25 to 35% too narrow, by our tests."], "caution": "Some of these results are doubtful; see the notes after them.", "values": {"sites": {"Cs": {"Vzz_1e21_V_per_m2": -7.24, "asymmetry": 0.56, "isotope": "133Cs", "quadrupole_coupling_size_MHz": 0.6, "highest_NQR_line_MHz": 0.124}, "Hg1": {"Vzz_1e21_V_per_m2": -43.0, "asymmetry": 0.83, "Vzz_axis": "towards a neighbouring Cl", "isotope": "201Hg", "quadrupole_coupling_size_MHz": 403, "highest_NQR_line_MHz": 223}, "Hg2": {"Vzz_1e21_V_per_m2": -50.0, "asymmetry": 0.36, "Vzz_axis": "towards a neighbouring Cl", "isotope": "201Hg", "quadrupole_coupling_size_MHz": 468, "highest_NQR_line_MHz": 239}, "Hg3": {"Vzz_1e21_V_per_m2": -40.2, "asymmetry": 0.73, "Vzz_axis": "at 19° to its shortest bond (to Cl)", "isotope": "201Hg", "quadrupole_coupling_size_MHz": 376, "highest_NQR_line_MHz": 204}, "Cl1": {"Vzz_1e21_V_per_m2": 13.0, "asymmetry": 0.52, "isotope": "35Cl", "quadrupole_coupling_size_MHz": 25.7, "highest_NQR_line_MHz": 13.4}, "Cl2": {"Vzz_1e21_V_per_m2": -5.59, "asymmetry": 0.65, "isotope": "35Cl", "quadrupole_coupling_size_MHz": 11.0, "highest_NQR_line_MHz": 5.9}, "Cl3": {"Vzz_1e21_V_per_m2": 18.2, "asymmetry": 0.36, "isotope": "35Cl", "quadrupole_coupling_size_MHz": 36.0, "highest_NQR_line_MHz": 18.4}, "Cl4": {"Vzz_1e21_V_per_m2": 20.2, "asymmetry": 0.19, "isotope": "35Cl", "quadrupole_coupling_size_MHz": 39.8, "highest_NQR_line_MHz": 20.0}}}, "structure": {"cell": {"a": 6.584, "b": 7.633, "c": 9.336, "alpha": 107.87, "beta": 102.87, "gamma": 97.93}, "sites": [["Cs", "2i", 0.3482, 0.0775, 0.6988], ["Hg", "1a", 0, 0, 0], ["Hg", "1c", 0, 0.5, 0], ["Hg", "2i", 0.2962, 0.4742, 0.4414], ["Cl", "2i", 0.0075, 0.3876, 0.6479], ["Cl", "2i", 0.1774, 0.0811, 0.3233], ["Cl", "2i", 0.2623, 0.8213, 0.9475], ["Cl", "2i", 0.3054, 0.3859, 0.0727]], "relaxed_in": "r²SCAN+rVV10", "starting_structure": "a calculated one from the Alexandria database"}, "ground_state": {"method": "r²SCAN+rVV10", "program": "dft", "energy_above_hull_meV_per_atom": 58, "magnetic_order": "none"}, "notes_on_the_results": {"notes": ["We haven't compared a gradient at Hg1, Hg2 and Hg3 with measurement, so the known error doesn't cover it.", "Where the asymmetry is near 1, Vzz's sign and axis say little.", "The remaining notes are on the crystal's structure and ground state.", "The crystal's relaxation began in space group P1 with 14 atoms in the primitive cell, and ended within 0.03 Å of the higher symmetry of space group P-1."]}, "run_times": {"this_property": ["r²SCAN+rVV10 single point with electric field gradients (14 atoms, 112 k-points): 77 s on 4 vCPUs (Intel Xeon)."]}}